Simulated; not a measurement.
{"formula": "ReS2O9Cl", "space_group": "P-1", "property": "Bader charges", "method": {"name": "r²SCAN+rVV10, with Bader's analysis of the density", "program": "our DFT code", "known_error": "In our tests on over 100 crystals, our DFT code's and VASP's mean charges of an element differed by 0.01 e in the median, and by about 0.3 e at most, in perchlorates, where our DFT code's match a calculation with all the electrons."}, "notes": ["Sites are numbered by element in the order of the structure's list, and are given only where an element's atoms differ by 0.05 e or more.", "A Bader charge is not an oxidation state: in a salt it's usually smaller, and in an alloy it also counts how the atoms share the space.", "Our own script averages the atoms' charges, and gives any maximum of the density on a bond between two like atoms of a non-metal or metalloid to those atoms.", "The values leave out spin–orbit coupling.", "The remaining notes are on the crystal's structure and ground state.", "In a crystal of molecules, the gap in r²SCAN+rVV10 was typically 35 to 45% narrower than by G₀W₀ in our tests."], "structure": {"cell": {"a": 7.004, "b": 7.613, "c": 7.913, "alpha": 89.09, "beta": 79.83, "gamma": 67.65}, "sites": [["Re", "2i", 0.2348, 0.2967, 0.1928], ["S", "2i", 0.0913, 0.2617, 0.6279], ["S", "2i", 0.3482, 0.6519, 0.2774], ["Cl", "2i", -0.0078, 0.1783, 0.1811], ["O", "2i", 0.0323, 0.466, 0.67], ["O", "2i", 0.1231, 0.754, 0.4098], ["O", "2i", 0.1659, 0.1396, 0.7586], ["O", "2i", 0.223, 0.2052, 0.457], ["O", "2i", 0.2227, 0.4103, 0.0091], ["O", "2i", 0.319, 0.715, 0.1102], ["O", "2i", 0.3782, 0.4413, 0.2894], ["O", "2i", 0.4535, 0.1005, 0.1448], ["O", "2i", 0.4925, 0.6856, 0.3635]], "relaxed_in": "r²SCAN+rVV10", "starting_structure": "a calculated one from the Materials Project"}, "values": {"mean_charges_e": {"Re": 2.89, "S": 3.97, "Cl": -0.3, "O": -1.17}, "charges_of_unlike_sites_e": {"S1": 4.0, "S2": 3.94, "O1": -1.37, "O2": -1.27, "O3": -1.33, "O4": -1.36, "O5": -0.66, "O6": -1.33, "O7": -1.25, "O8": -0.63, "O9": -1.32}, "mean_basin_volumes_Å3": {"Re": 9.8, "S": 3.8, "Cl": 28.9, "O": 15.7}}, "ground_state": {"method": "r²SCAN+rVV10", "program": "our DFT code", "energy_above_hull_meV_per_atom": 0, "magnetic_order": "none"}, "notes_on_the_results": {"notes": ["The basins leave out 2% of the cell, where the density is under 0.001 electrons per bohr³."]}, "run_times": {"this_property": ["Our DFT code, r²SCAN+rVV10 single point with Bader charges (26 atoms, 120 k-points): 34 s on 16 vCPUs (AMD EPYC)."]}}